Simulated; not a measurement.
{"formula": "Ta2Ru3Pd3", "space_group": "Pmmm", "property": "Bader charges", "method": {"name": "r²SCAN, with Bader's analysis of the density", "program": "our DFT code", "known_error": "In our tests on over 100 crystals, our DFT code's and VASP's mean charges of an element differed by 0.01 e in the median, and by about 0.3 e at most, in perchlorates, where our DFT code's match a calculation with all the electrons."}, "notes": ["Sites are numbered by element in the order of the structure's list, and are given only where an element's atoms differ by 0.05 e or more.", "A Bader charge is not an oxidation state: in a salt it's usually smaller, and in an alloy it also counts how the atoms share the space.", "Our own script averages the atoms' charges, and gives any maximum of the density on a bond between two like atoms of a non-metal or metalloid to those atoms.", "Electrons between the atoms, as in an electride, count as an atom's unless the density has a maximum there.", "The values leave out spin–orbit coupling."], "structure": {"cell": {"a": 3.894, "b": 3.997, "c": 7.589}, "sites": [["Ta", "2q", 0, 0, 0.2439], ["Ru", "1b", 0.5, 0, 0], ["Ru", "1d", 0.5, 0, 0.5], ["Ru", "1e", 0, 0.5, 0], ["Pd", "1g", 0, 0.5, 0.5], ["Pd", "2t", 0.5, 0.5, 0.2497]], "relaxed_in": "r²SCAN", "starting_structure": "a calculated one from the Materials Project"}, "values": {"mean_charges_e": {"Ta": 1.49, "Ru": -0.42, "Pd": -0.58}, "charges_of_unlike_sites_e": {"Ru1": -0.46, "Ru2": -0.39, "Ru3": -0.41}, "mean_basin_volumes_Å3": {"Ta": 12.6, "Ru": 15.6, "Pd": 15.4}}, "ground_state": {"method": "r²SCAN", "program": "our DFT code", "energy_above_hull_meV_per_atom": 52, "magnetic_order": "none"}, "run_times": {"this_property": ["Our DFT code, r²SCAN single point with Bader charges (8 atoms, 792 k-points): 69 s on 4 vCPUs (Intel Xeon)."]}}